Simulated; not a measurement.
{"series": "Ta through monolayer 1H-WSe₂ with no defect, under biaxial tension", "what_changes": "the strain", "about": "These values are gathered from the members' own records, and the series may have further members that aren't given here. A pair of members is compared in the methods that have both. The methods disagree on it if two put it in opposite orders, each by more than any stated margin, and it's otherwise too close to tell if one is within that margin. Signs are counted likewise. A percentage is null where the mean size is within the margin. Agreement between methods doesn't show that they're right.", "quantities": [{"quantity": "the barrier for one neutral atom to pass through, from where it lands on the upper face (0 where it falls into the opening; a low one can hide a deep trap, as it leaves out the energy to get away), in eV", "methods_and_checks": ["Plane-wave PAW DFT in our DFT code, on a neutral, free-standing sheet. r²SCAN+rVV10 (in TaS₂ and NbS₂, rev-vdW-DF2) relaxed the minima and paths, which the learned potential PET-MAD-S 1.6 proposed, and the other functionals are single points at its structures. The barriers are unchecked, as we found no measured one for a metal's passage through a known opening. Against related measurements, mostly on supported sheets or bulk crystals, r²SCAN+rVV10 missed two of our marks. Taking a top under the free atom's energy plus 0.3 eV as passable, it gave 4 of 5 reported outcomes (3 of them inferred with DFT's help), but not the only one that was blocked, Au at bilayer silica. For K on graphene it gave a binding 46% (0.46 eV) stronger, and a height just over 7% lower, than those on graphite, against marks of 25% and 7%. It met our marks on 6 bond lengths in graphene's holes (1.2% off on average; 4 are EXAFS fits of N-doped carbon powders) and on adatoms' sites and magnetism (5 of 6 right, but not Co's site). The search can miss a lower path or minimum. A second one, with other random starts and twice the effort, moved 5 of 58 random cases' barriers by over 0.1 eV: one down by 0.4 eV (53%), and four up by 8 to 14%. Another learned potential led DFT to a barrier over 0.1 eV lower in 2 of 27 (by 4 to 5%), and to such a deeper minimum in 1 of 28 (by 7% of its binding). Cells about twice as large moved 10 barriers by 0.05 eV on average (1.5% of their mean, but 45% of the smallest), and their binding energies by up to 7%, though the cases that depend most on the k-mesh weren't among them. In 4 cases VASP, on the same structures, differed by up to 0.02 eV in the barrier (at most 8%) and up to 0.13 eV in the binding energy (29% of that one)."], "members": [{"member": "0%", "note": "A trap lies on the path, out of which the atom has to climb about 3.5 eV in r²SCAN+rVV10, more than the barrier from above. The highest hop stays outside the sheet, on one face, so the crossing itself is easier than the barrier. In r²SCAN+rVV10 the cell's moment is 5 μB at the upper landing and 3 at the top, so the barrier assumes that the spin changes freely on the way.", "r²SCAN+rVV10": 0.41, "HSE06+rVV10": 0.37, "rev-vdW-DF2": 0.31, "RPBE": 0.36}, {"member": "2%", "note": "A trap lies on the path, out of which the atom has to climb about 3.1 eV in r²SCAN+rVV10, more than the barrier from above. In r²SCAN+rVV10 the cell's moment is 5 μB at the upper landing and 3 at the top, so the barrier assumes that the spin changes freely on the way. The top is a crossing of two electronic states, and not a smooth saddle. Other functionals would put that crossing elsewhere, so their single points there are probably too low.", "r²SCAN+rVV10": 0.31, "HSE06+rVV10": 0.25, "rev-vdW-DF2": 0.22, "RPBE": 0.3}, {"member": "4%", "note": "A trap lies on the path, out of which the atom has to climb about 4.5 eV in r²SCAN+rVV10, more than the barrier from above. The finer k-mesh moved r²SCAN+rVV10's barrier from 0.52 to 0.62 eV, so it probably depends on the cell's size too.", "r²SCAN+rVV10": 0.62, "HSE06+rVV10": 0.56, "rev-vdW-DF2": 0.83, "RPBE": 0.75}, {"member": "6%", "note": "A trap lies on the path, out of which the atom has to climb about 4.8 eV in r²SCAN+rVV10, more than the barrier from above. A negative barrier means that those single points put the top's structure under the landing's, so that they show no barrier at that structure.", "r²SCAN+rVV10": 0.02, "HSE06+rVV10": 0.02, "rev-vdW-DF2": -0.09, "RPBE": -0.02}], "agreement": {"margin": 0.1, "all methods": {"on_each_member's_sign": {"disagree": 0, "too_close_to_tell": 1}, "on_each_pair's_order": {"agree": 5, "disagree": 0, "too_close_to_tell": 1}}, "HSE06+rVV10 against r²SCAN+rVV10": {"on_each_member's_sign": {"disagree": 0, "too_close_to_tell": 1}, "on_each_pair's_order": {"agree": 5, "disagree": 0, "too_close_to_tell": 1}, "mean_difference": -0.04, "mean_absolute_difference_as_percent_of_the_mean_size": 11.8, "mean_absolute_difference_in_changes_between_members_as_percent_of_their_mean_size": 10.5}, "rev-vdW-DF2 against r²SCAN+rVV10": {"on_each_member's_sign": {"disagree": 0, "too_close_to_tell": 1}, "on_each_pair's_order": {"agree": 5, "disagree": 0, "too_close_to_tell": 1}, "mean_difference": -0.0225, "mean_absolute_difference_as_percent_of_the_mean_size": 37.5, "mean_absolute_difference_in_changes_between_members_as_percent_of_their_mean_size": 51.1}, "RPBE against r²SCAN+rVV10": {"on_each_member's_sign": {"disagree": 0, "too_close_to_tell": 1}, "on_each_pair's_order": {"agree": 5, "disagree": 0, "too_close_to_tell": 1}, "mean_difference": 0.0075, "mean_absolute_difference_as_percent_of_the_mean_size": 16.9, "mean_absolute_difference_in_changes_between_members_as_percent_of_their_mean_size": 30.0}}}, {"quantity": "the atom's binding energy in the deepest minimum that was found at the opening with the sheet's atoms in their places, from the free atom (positive where it binds), in eV", "methods_and_checks": ["Plane-wave PAW DFT in our DFT code, on a neutral, free-standing sheet. r²SCAN+rVV10 (in TaS₂ and NbS₂, rev-vdW-DF2) relaxed the minima and paths, which the learned potential PET-MAD-S 1.6 proposed, and the other functionals are single points at its structures. The barriers are unchecked, as we found no measured one for a metal's passage through a known opening. Against related measurements, mostly on supported sheets or bulk crystals, r²SCAN+rVV10 missed two of our marks. Taking a top under the free atom's energy plus 0.3 eV as passable, it gave 4 of 5 reported outcomes (3 of them inferred with DFT's help), but not the only one that was blocked, Au at bilayer silica. For K on graphene it gave a binding 46% (0.46 eV) stronger, and a height just over 7% lower, than those on graphite, against marks of 25% and 7%. It met our marks on 6 bond lengths in graphene's holes (1.2% off on average; 4 are EXAFS fits of N-doped carbon powders) and on adatoms' sites and magnetism (5 of 6 right, but not Co's site). The search can miss a lower path or minimum. A second one, with other random starts and twice the effort, moved 5 of 58 random cases' barriers by over 0.1 eV: one down by 0.4 eV (53%), and four up by 8 to 14%. Another learned potential led DFT to a barrier over 0.1 eV lower in 2 of 27 (by 4 to 5%), and to such a deeper minimum in 1 of 28 (by 7% of its binding). Cells about twice as large moved 10 barriers by 0.05 eV on average (1.5% of their mean, but 45% of the smallest), and their binding energies by up to 7%, though the cases that depend most on the k-mesh weren't among them. In 4 cases VASP, on the same structures, differed by up to 0.02 eV in the barrier (at most 8%) and up to 0.13 eV in the binding energy (29% of that one)."], "members": [{"member": "0%", "note": "In r²SCAN+rVV10 a minimum with an atom of the sheet out of its place lies 2.36 eV deeper.", "r²SCAN+rVV10": 2.63, "HSE06+rVV10": 2.59, "rev-vdW-DF2": 2.76, "RPBE": 1.9}, {"member": "2%", "note": "In its deepest minimum the guest has opened a bond of the sheet, and pushed one W 1.6 Å from its site. That minimum still counts, as each atom keeps at least half of its bonds. The top is a crossing of two electronic states, and not a smooth saddle. Other functionals would put that crossing elsewhere, so their single points there are probably too low.", "r²SCAN+rVV10": 4.83, "HSE06+rVV10": 5.31, "rev-vdW-DF2": 4.52, "RPBE": 3.41}, {"member": "4%", "note": "In its deepest minimum the guest has opened a bond of the sheet, and pushed one W 1.6 Å from its site. That minimum still counts, as each atom keeps at least half of its bonds. The finer k-mesh moved r²SCAN+rVV10's barrier from 0.52 to 0.62 eV, so it probably depends on the cell's size too.", "r²SCAN+rVV10": 6.07, "HSE06+rVV10": 6.63, "rev-vdW-DF2": 5.7, "RPBE": 4.62}, {"member": "6%", "note": "In its deepest minimum the guest has opened a bond of the sheet, and pushed one W 1.7 Å from its site. That minimum still counts, as each atom keeps at least half of its bonds.", "r²SCAN+rVV10": 7.18, "HSE06+rVV10": 7.81, "rev-vdW-DF2": 6.74, "RPBE": 5.69}], "agreement": {"margin": 0.1, "all methods": {"on_each_member's_sign": {"agree": 4, "disagree": 0}, "on_each_pair's_order": {"agree": 6, "disagree": 0}}, "HSE06+rVV10 against r²SCAN+rVV10": {"on_each_member's_sign": {"agree": 4, "disagree": 0}, "on_each_pair's_order": {"agree": 6, "disagree": 0}, "mean_difference": 0.407, "mean_absolute_difference_as_percent_of_the_mean_size": 8.3, "mean_absolute_difference_in_changes_between_members_as_percent_of_their_mean_size": 14.0}, "rev-vdW-DF2 against r²SCAN+rVV10": {"on_each_member's_sign": {"agree": 4, "disagree": 0}, "on_each_pair's_order": {"agree": 6, "disagree": 0}, "mean_difference": -0.248, "mean_absolute_difference_as_percent_of_the_mean_size": 6.0, "mean_absolute_difference_in_changes_between_members_as_percent_of_their_mean_size": 11.9}, "RPBE against r²SCAN+rVV10": {"on_each_member's_sign": {"agree": 4, "disagree": 0}, "on_each_pair's_order": {"agree": 6, "disagree": 0}, "mean_difference": -1.27, "mean_absolute_difference_as_percent_of_the_mean_size": 24.6, "mean_absolute_difference_in_changes_between_members_as_percent_of_their_mean_size": 15.5}}}]}